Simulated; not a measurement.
{"formula": "MgCdTe2", "space_group": "Cm", "property": "point defect", "of": {"defect": "Al on Mg's site", "site": ["Mg", "2a", 0, 0, 0]}, "method": {"name": "r²SCAN+rVV10 supercell at one k-point, searched from several starting structures in PBEsol, corrected for its size, and set against HSE06's band edges", "program": "VASP 6.6.1, with our DFT code for the band edges and the permittivity, and pydefect 0.10.1 for the correction", "known_error": "Twenty donors' levels were 0.15 eV from measured ones on average, but the seven deeper than 0.1 eV were 0.4 off and the worst 1.4; formation energies were 0.5 eV off for Schottky and Frenkel pairs, nearly all in halides, and a like calculation of neutral oxygen vacancies was 0.8 eV off."}, "notes": ["Charges from +1 to −1 were calculated, in a supercell of 48 atoms whose images lie 12.1 Å apart. There, at one mean-value k-point, away from Γ, VASP relaxed 14 defect structures with PBEsol, and then, with r²SCAN+rVV10, the best at each charge that the defect held. A relaxation stops, often at its first step in the second functional, once it is predicted to gain under 4 meV more in the first or 8 meV in the second, and that gain is counted. One that runs out of steps may have up to 50 meV left. The size correction (after Kumagai and Oba) uses a static permittivity of 8.6 to 8.7 by axis. Of two sites it is on the one that is lowest at a charge of +1, by 0.01 eV in PBEsol. Its other charges were started only there, and on another site its levels may differ.", "Only the nearest neighbours are listed, so longer bonds may be left out.", "The remaining notes are on the crystal's structure and ground state.", "The gap in r²SCAN+rVV10 is typically 20 to 30% too narrow, by our tests.", "With spin–orbit coupling a gap in r²SCAN+rVV10 is usually too narrow, so it needn't be nearer the real one than the gap without."], "values": {"host_band_gap_eV": 2.39, "stable_charges": [1, 0], "transition_levels": [{"charges": "+1/0", "above_valence_band_eV": 2.36, "below_conduction_band_eV": 0.03, "kind": "shallow donor"}], "formation_energy_with_fermi_level_at_valence_band_top_eV": {"+1": -1.17, "0": 1.18, "-1": 3.65}, "formation_energy_with_fermi_level_in_mid_gap_eV": 0.02, "growth_for_these_energies": {"favours_the_defect": "most", "chemical_potentials_from_elements_at_0_K_eV": {"Al": 0.0, "Mg": -1.11}, "in_equilibrium_with": ["elemental Al", "solid CdTe from the Materials Project", "solid MgTe from the Materials Project", "solid CdAl₂Te₄ from the Materials Project"]}}, "structure": {"cell": {"a": 15.197, "b": 4.586, "c": 7.92, "beta": 100.07}, "sites": [["Mg", "2a", 0, 0, 0], ["Mg", "2a", 0.2507, 0, 0.7508], ["Cd", "2a", 0.5011, 0, 0.5003], ["Cd", "2a", 0.7504, 0, 0.2471], ["Te", "2a", 0.065, 0, 0.6922], ["Te", "2a", 0.3123, 0, 0.4398], ["Te", "2a", 0.5613, 0, 0.1826], ["Te", "2a", 0.814, 0, 0.9322]], "relaxed_in": "r²SCAN+rVV10", "starting_structure": "a calculated one from the Alexandria database"}, "ground_state": {"method": "r²SCAN+rVV10", "program": "our DFT code", "energy_above_hull_meV_per_atom": 2, "magnetic_order": "none"}, "notes_on_the_results": {"notes": ["Aligned by the mean electrostatic potential, HSE06's valence-band top lies 0.25 eV below r²SCAN+rVV10's, and its conduction-band bottom 0.10 eV above r²SCAN+rVV10's, whose gap is 2.04 eV with the supercell's settings. These values leave out spin–orbit coupling, which narrows the ground state's gap by 0.25 eV. Unless it is said below, a deep level stays put while those edges move, so its depth changes by that edge's shift.", "The level (+1/0) is shallow: no deeper state of its electron was found by a search that began in PBEsol, and a hydrogen-like model with a calculated band mass of 0.17 free-electron masses binds it by roughly 0.03 eV. No negative state was found to be stable in the gap (though the crossing (+1/−1) lies only 0.02 eV inside the conduction band).", "At a charge of +1, it has 4 Te at 2.66 Å, where Mg had 4 Te at 2.78 Å.", "At a charge of −1 it or the atoms near it can rearrange, but the best such structure that was found misses being stable by 0.08 eV where it comes nearest: it has 3 Te at 2.82 Å, 2 Mg at 3.10 Å and 1 Cd at 3.28 Å, where Mg had 4 Te at 2.78 Å (of which 1 Te is now 4.40 Å away), and lies 1.9 Å off the site.", "These energies put the crystal 2 meV per atom above its competing phases of other formulas, which is within the functional's error, so it is taken as level with them, which narrows the chemical potentials' range or fixes them.", "With the Fermi level less than 1.17 eV above the valence-band top its energy is below zero, so it would form until it had pushed the Fermi level back."]}, "run_times": {"this_property": ["Our DFT code, r²SCAN single point, 2 runs (8 atoms): 9 s (36 k-points) and 25 s (128 k-points) on 4 vCPUs.", "Our DFT code, r²SCAN single point with band energies (8 atoms, 36 k-points, bands at 100 k-points): 13 s on 16 vCPUs (AMD EPYC).", "Our DFT code, r²SCAN single point with band energies, 4 runs (8 atoms): from 8 s (36 k-points, bands at 10 k-points) to 24 s (80 k-points, bands at 4 k-points) on 4 vCPUs (AMD EPYC), summing to 51 s.", "Our DFT code, HSE06 single point with band energies (8 atoms, 36 k-points, bands at 1 k-point): 64 s on 16 vCPUs (AMD EPYC).", "Our DFT code, r²SCAN DFPT Γ-point phonons, permittivity and Born charges with their ground state (8 atoms, 72 k-points, further k-points of its own for the field's response): 1.8 min on 16 vCPUs (AMD EPYC).", "pydefect, finite-size charge corrections, 16 runs: 2 to 3 s each on 4 vCPUs (AMD EPYC), summing to 39 s.", "Its runs, timed or not, include those on the perfect crystal, and any on an element, but not those behind its hull of competing phases."]}}